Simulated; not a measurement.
{"formula": "Ba5In2Sn5", "space_group": "C2/m", "property": "orbital make-up of the electronic states", "method": {"name": "r²SCAN, with Löwdin's projections of the states", "program": "our DFT code", "known_error": "In our tests on 61 crystals, our DFT code and VASP agreed within 0.05 eV on a centre and 1 point on a share nine times in ten, but another choice of orbitals often changes a share by 10 to 60% of itself, and typically moves a centre by 0.1 eV, or by 0.3 for an early metal's d and 0.7 for a metal's p."}, "notes": ["Our DFT code projects the states on free atoms' orbitals, made orthogonal by Löwdin's method, and our own script averages over energy, so counts and shares are approximate.", "A shell's centre is the mean energy of the middle 80% of its filled states, over all its element's atoms, and its marks are the means around their 10% and 90% points. Its count includes its share of the bonds, so a formally empty shell has one too.", "Energies are from the Fermi level, and states are counted down to −17 eV. A shell may have gaps between its marks, so its centre is a mean and needn't be a level. Weight in a distant band can pull a mark far out, and the centre too.", "Densities of states are of both spins, and are converged to about 5%, except beside narrow peaks and in dips. Those at the Fermi level are averaged over about 0.1 eV, so beside a steep edge they take in its tail.", "The rest of the states lies in shells that aren't named, such as most elements' outer s, or in no orbital, as between the atoms. Most metals' empty p shells aren't projected on, so their neighbours' counts and shares take in part of that weight.", "The empty d shell of Ba is projected on for the shares, and not for the counts.", "The d shell of Ba is wide enough to take in part of the neighbours' states, so its weight at the Fermi level can be too high.", "These states are calculated without spin–orbit coupling, which would split Ba 5p, In 5p and Sn 5p."], "structure": {"cell": {"a": 17.692, "b": 5.287, "c": 12.392, "beta": 130.73}, "sites": [["Ba", "2a", 0, 0, 0], ["Ba", "4i", 0.0832, 0, 0.4094], ["Ba", "4i", 0.1987, 0, 0.8178], ["In", "4i", 0.3454, 0, 0.6823], ["Sn", "2d", 0, 0.5, 0.5], ["Sn", "4i", 0.261, 0, 0.3546], ["Sn", "4i", 0.4383, 0, 0.1571]], "relaxed_in": "r²SCAN", "starting_structure": "a calculated one from the Alexandria database"}, "values": {"filled_shells": {"Ba 5p": {"electrons_per_atom": 6.0, "centre_eV": -14.02, "lower_mark_eV": -14.4, "upper_mark_eV": -13.6}, "In 5s": {"electrons_per_atom": 1.3, "centre_eV": -5.56, "lower_mark_eV": -8.0, "upper_mark_eV": -3.0}, "In 5p": {"electrons_per_atom": 2.2, "centre_eV": -2.86, "lower_mark_eV": -8.6, "upper_mark_eV": -0.8}, "Sn 5s": {"electrons_per_atom": 1.6, "centre_eV": -6.75, "lower_mark_eV": -8.1, "upper_mark_eV": -3.7}, "Sn 5p": {"electrons_per_atom": 3.4, "centre_eV": -1.5, "lower_mark_eV": -4.8, "upper_mark_eV": -0.4}}, "states_at_the_fermi_level_per_eV_per_atom": 0.19, "mean_states_per_eV_per_atom_in_ranges_from_the_fermi_level": {"−1.5 to 0 eV": 0.71, "−0.3 to 0 eV": 0.5, "0 to 0.3 eV": 0.15, "0 to 1.5 eV": 0.52}, "shares_at_the_fermi_level_percent": {"Sn 5p": 53, "Ba 5d": 29, "In 5p": 5, "In 5s": 4, "Sn 5s": 4, "the rest": 5}, "states_at_the_fermi_level_per_eV_per_atom_of_its_element": {"Ba 5d": 0.13, "In 5s": 0.044, "In 5p": 0.06, "Sn 5s": 0.016, "Sn 5p": 0.24}}, "ground_state": {"method": "r²SCAN", "program": "our DFT code", "energy_above_hull_meV_per_atom": 114, "magnetic_order": "none"}, "notes_on_the_results": {"notes": ["Within 1.5 eV of the Fermi level the density of states, per eV and atom and averaged over about 0.1 eV, is highest (1.12) at −0.85 eV. It stays above half of that from −2.03 to −0.18 eV, which reaches beyond those 1.5 eV. Within 1.5 eV of the Fermi level it is lowest (0.15) at +0.15 eV."]}, "run_times": {"this_property": ["Our DFT code, r²SCAN single point with density of states, 2 runs (12 atoms, 7×7×7 k-mesh, 14×14×14 k-mesh for the density of states): 6.1 to 6.5 min each on 16 vCPUs (Intel Xeon).", "Of these, the runs added for the analysis of the shells (methods run: r²SCAN) used 1.7 vCPU-hours.", "Of these, the runs added for the analysis of the Fermi level (methods run: r²SCAN) used 97 vCPU-minutes.", "A calculation may also rest on runs that weren't added for it."]}}